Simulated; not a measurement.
{"formula": "NbFeSb", "space_group": "F-43m", "property": "relaxed structure and ground state", "method": {"name": "PBE+U (U = 3.5 eV on Fe)", "program": "dft", "in_general": "The crystal is relaxed with density functional theory in a plane-wave PAW code, using PBE+U, with spin. That is PBE, a GGA functional, with Dudarev's U of 2.4 eV on V, 2.8 eV on Cr, 3.9 eV on Mn, 3.5 eV on Fe, 3.32 eV on Co, 6.2 eV on Ni, 4.38 eV on Mo and 6.2 eV on W. DFT starts from a learned potential's guess (PET-MAD or PET-OMat) where that lies near the starting structure, and from the starting structure too where the guess goes far. A few collinear magnetic orders are tried wherever a moment survives, and the relaxation keeps the starting symmetry unless such an order, or an order of the orbitals, lowers it. All this is at 0 K, for perfectly ordered crystals, without zero-point energy, spin–orbit coupling or long-range dispersion forces. Each U acts on the metal's d orbitals, made orthogonal to its neighbours' orbitals. The values are those that Wang et al. use (2021, Sci. Rep. 11, 15496), but we refitted V's, Cr's and Fe's to measured enthalpies, since theirs act on other orbitals and are too strong on these. With a U the d electrons can settle in several states. So where a magnetic ion's electrons have a choice of orbitals, or a magnet has little or no gap, the DFT code searches for the lowest state within the cell. Where its orbitals have less symmetry than the crystal, the atoms are free to follow."}, "values": {"volume_Å3_per_atom": 17.53, "density_g_per_cm3": 8.54, "band_gap_eV": 0.64, "least_direct_gap_eV": 1.37, "magnetic_order": "none"}, "structure": {"cell": {"a": 5.947}, "sites": [["Nb", "4a", 0, 0, 0], ["Fe", "4c", 0.25, 0.25, 0.25], ["Sb", "4b", 0.5, 0.5, 0.5]], "relaxed_in": "PBE+U (U = 3.5 eV on Fe)", "starting_structure": "a calculated one from the Materials Project", "before_relaxation": {"space_group": "F-43m", "cell": {"a": 5.941}, "sites": [["Nb", "4a", 0, 0, 0], ["Fe", "4c", 0.25, 0.25, 0.25], ["Sb", "4b", 0.5, 0.5, 0.5]]}}, "notes_on_the_results": {"notes": ["Relaxed NbFeSb: space group F-43m, 3 atoms in the primitive cell, 17.53 Å³ per atom, 8.54 g/cm³", "Neighbours: Nb has 4 Fe at 2.58 Å and 6 Sb at 2.97 Å. Fe has 4 Nb at 2.58 Å and 4 Sb at 2.58 Å. Sb has 4 Fe at 2.58 Å and 6 Nb at 2.97 Å.", "Formation energy: not given, since in PBE+U it is measured from an energy of Fe fitted to oxides and halides, which may not hold here. In our tests in r²SCAN+U such fitted energies put FeS₂, MoS₂, VN, WC and NiAl 0.3 to 0.6 eV per atom above their measured enthalpies.", "Energy above competing phases: not given, for the same reason.", "Magnetism: no moments. No lower state came from starting with parallel spins.", "Occupations of the d shells' natural orbitals, out of 1 for each spin, with U = 3.5 eV on Fe: Fe, 0.74 × 2, 0.71 × 3 in both spins.", "A run that starts from free atoms' orbitals, with high parallel spins, ends instead in a metal with moments of 1.3 μB. That lies 28 meV per atom above the lowest state that a search of the orbitals finds, with both on a starting guess that a learned potential had relaxed and DFT hadn't.", "Band gap (PBE+U): 0.64 eV, indirect, from L to X. The least direct gap is 1.37 eV, at X."], "on_the_method": {"caveats": ["Formation energy: not given, since in PBE+U it is measured from an energy of Fe fitted to oxides and halides, which may not hold here. In our tests in r²SCAN+U such fitted energies put FeS₂, MoS₂, VN, WC and NiAl 0.3 to 0.6 eV per atom above their measured enthalpies."]}}, "run_times": {"this_calculation": ["PBE+U single point (3 atoms, 6×6×6 k-mesh, spin-polarised): 4 s on 4 vCPUs (AMD EPYC).", "PBE+U search for the lowest filling of the orbitals, 2 runs (3 atoms, 4×4×4 k-mesh, spin-polarised, light settings): 3 to 9 s each on 4 vCPUs.", "PBE+U single point, 11 runs (3 atoms): from 4 s (9×9×9 k-mesh) to 9 s (6×6×6 k-mesh, spin-polarised) on 4 vCPUs, summing to 72 s.", "PBE+U relaxation (3 atoms, 7×7×7 k-mesh, 4 steps): 7 s on 4 vCPUs (Intel Xeon).", "PBE+U single point with band energies, 2 runs (3 atoms, 9×9×9 k-mesh): 5 s (bands at 98 k-points) and 5 s (bands at 20 k-points) on 4 vCPUs (AMD EPYC).", "Together these used 7.0 vCPU-minutes."]}}